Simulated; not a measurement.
{"series": "Polycrystalline lines with a 1 nm liner, in a trench 15 nm wide", "what_changes": "the conductor", "about": "These values are gathered from the members' own records, and the series may have further members that aren't given here. A pair of members is compared in the methods that have both. The methods disagree on it if two put it in opposite orders, each by more than any stated margin, and it's otherwise too close to tell if one is within that margin. Signs are counted likewise. A percentage is null where the mean size is within the margin. Agreement between methods doesn't show that they're right.", "quantities": [{"quantity": "the resistance at 295 K, in Ω/µm", "methods_and_checks": ["The line is assumed, and isn't taken from a real process. It fills a rectangular trench twice as deep as it's wide, at 295 K. Any liner covers both sides and the floor, and carries no current. The conductor is pure and fully ordered. Its grains are randomly oriented, each fills the whole section, and they meet on flat boundaries at right angles to the line. Unless stated, a grain is as long as the conductor is wide, and all four walls scatter every electron diffusely. What liner a conductor really needs isn't calculated. Plane-wave PAW DFT, in the named functionals, of which only one marked SOC has spin–orbit coupling. Each functional that has a value relaxed the perfect crystal at 0 K, without spin–orbit coupling, and the linearised Boltzmann equation was solved with its harmonic phonons and their couplings. That leaves out thermal expansion, anharmonicity, point defects, and scattering by other electrons or by spins. The main method is r²SCAN. The program warns that its PAW datasets aren't fitted to LAK, but in five crystals ones made in the run, with relaxed cores, changed that bulk resistivity by under 0.3%. The section was then solved on the bulk's Fermi surface in the relaxation-time approximation, with each state's transport time from the nearest patch of that solution. Resistivities are averaged over 192 orientations, as for long grains in series. Surface states, confinement and changes of width along the line are left out, so a conductor under 5 nm wide gets no value. A boundary's specific resistance is from its Landauer transmission at 300 K in the same functional, less the perfect crystals' ballistic resistance, on a structure that the main method relaxed at its own lattice from learned potentials' proposals. The mean is over clean, asymmetric, high-angle boundaries, drawn at random from those that fit a small cell. So it has no twin, low-angle boundary or impurity, unlike a real line's. The search may have missed a boundary's lowest form. All methods share a conductor's boundaries, so their agreement leaves out that sample's error. That mean, divided by the grains' length, is added to the single crystals' resistivity, by Matthiessen's rule. The resistance is that sum divided by the conductor's area inside any liner. Nothing is fitted to a measurement. In a test of that rule, free electrons with four metals' paths were traced through planes of the same transmission in a 12 nm trench. The lines came out about 3 to 13% over the sum if the planes passed all angles alike, most of all copper's, and 8 to 13% under it if they were smooth thin barriers, which reflect more at grazing angles. No whole line was compared with a measurement. Its parts' methods were, on some conductors, and their errors carry over, not necessarily alike in each conductor. On the bulk: This method passed its lab check on elemental metals. At room temperature the main method differed from the measured phonon-limited resistivities of 7 nonmagnetic cubic metals by 8% on average (6 too low), and gave no value for one hexagonal one. In the one magnet, whose scattering by spins it leaves out, it was 55% too low. It differed from less certain values for Ru by 13% on average (all too low). On the diffuse walls: This model passed its lab check on elemental metals' films. With diffuse faces the main method differed from 16 measured rises in resistivity of thin single-crystal films, of 6 elemental metals and nearly all from one laboratory, by 39% on average (12 too low), where our limit for passing is 50%, and gave about half of the one magnet's. It differed from 12 less certain values by a factor of 1.5 on average. An earlier study of this model missed a stricter limit on more films. Lines are unchecked. No compound has a firm check. On the elements' general boundaries: This method missed its lab check. As a share of what measured polycrystals show for each boundary crossed, which is itself uncertain by up to twofold, the median resistance of three to five clean general boundaries was about 110% in Al, 30% in Cu and 30% in Ni. Against less certain measurements it was about 110% in Ag, 50% in Au and 90% in Mo. In Zn the search gave too few boundaries to compare. Earlier studies by this method missed too, as real boundaries in bulk metals resisted more than the calculated ones. On the elements' coincidence boundaries: This method missed its lab check. As a share of what measured polycrystals show for each boundary crossed, which is itself uncertain by up to twofold, the median resistance of clean coincidence boundaries was about 90% in Al, 20% in Cu and 20% in Ni. Against less certain measurements it was about 50% in Au and 80% in Mo. Aluminium's coherent twin resisted 9 times as much as in its one measurement, in each of two programs. Earlier studies by this method missed too, as real boundaries in bulk metals resisted more than the calculated ones. On the compounds' bulk: This method missed its lab check. At room temperature the main method differed from the measured phonon-limited resistivities of 10 compounds by a factor of 1.6 on average (7 too low). Studies of one compound can differ by 70%. It differed from 16 less certain values, most of which include defects' resistance, by a factor of 1.9 on average (15 too low). On the compounds' boundaries: We found no usable measurement of the resistance of a boundary or fault in such a compound. On elemental metals' clean boundaries this method missed its lab check, as in earlier studies, since real polycrystals resisted up to several times as much. Copper's calculated boundaries resist several times less than measured polycrystals imply, and some other metals' came nearer, so a comparison may well favour copper. An equal error in two conductors wouldn't cancel. The most resistive members weigh most in the mean differences between methods."], "members": [{"member": "Cu (fcc)", "note": "Its 24 boundaries' mean has a standard error of 2.8%, which all methods share. If its boundaries resisted three times as much, r²SCAN would give 253. At 3 of its 24 boundaries, in one method or more, a crystal's potential in the slab strays from its bulk's by over 0.15 eV somewhere, so the slab may be too short. At 2 of its 24 boundaries the cell's grains are distorted to their middles, so a longer cell may give another value.", "r²SCAN": 176.0, "PBEsol": 174.0, "LAK": 186.0}, {"member": "Cu (fcc), with a 2 nm liner instead", "note": "Its 24 boundaries' mean has a standard error of 2.8%, which all methods share. If its boundaries resisted three times as much, r²SCAN would give 350. At 3 of its 24 boundaries, in one method or more, a crystal's potential in the slab strays from its bulk's by over 0.15 eV somewhere, so the slab may be too short. At 2 of its 24 boundaries the cell's grains are distorted to their middles, so a longer cell may give another value.", "r²SCAN": 239.0, "PBEsol": 236.0, "LAK": 252.0}, {"member": "Ag (fcc)", "note": "Its 5 boundaries' mean has a standard error of 5.1%, which all methods share. If its boundaries resisted three times as much, r²SCAN would give 275. At 1 of its 5 boundaries, in one method or more, a crystal's potential in the slab strays from its bulk's by over 0.15 eV somewhere, so the slab may be too short. At 1 of its 5 boundaries the cell's grains are distorted to their middles, so a longer cell may give another value.", "r²SCAN": 203.0, "PBEsol": 200.0, "LAK": 217.0}, {"member": "Al (fcc)", "note": "Its 14 boundaries' mean has a standard error of 2.6%, which all methods share. If its boundaries resisted three times as much, r²SCAN would give 362.", "r²SCAN": 209.0, "PBEsol": 200.0, "LAK": 214.0}, {"member": "Al3Sc (L12)", "note": "Its 24 boundaries' mean has a standard error of 1.5%, which all methods share. If its boundaries resisted three times as much, r²SCAN would give 1490. At 2 of its 24 boundaries the cell's grains are distorted to their middles, so a longer cell may give another value.", "r²SCAN": 727.0, "PBEsol": 723.0, "LAK": 738.0}, {"member": "Au (fcc)", "note": "Its 5 boundaries' mean has a standard error of 7%, which all methods share. If its boundaries resisted three times as much, r²SCAN would give 342. The bulk's resistivity in LAK differs from r²SCAN's by +68%, and its volume by +10.0%. At 1 of its 5 boundaries, in one method or more, a crystal's potential in the slab strays from its bulk's by over 0.15 eV somewhere, so the slab may be too short.", "r²SCAN": 244.0, "PBEsol": 233.0, "LAK": 296.0, "PBEsol+SOC": 251.0}, {"member": "Co (hcp)"}, {"member": "CoAl (CsCl type)"}, {"member": "CoSi2 (fluorite)", "note": "Its 20 boundaries' mean has a standard error of 4%, which all methods share. If its boundaries resisted three times as much, r²SCAN would give 1800. At 11 of its 20 boundaries, in one method or more, a crystal's potential in the slab strays from its bulk's by over 0.15 eV somewhere, so the slab may be too short. At 1 of its 20 boundaries one functional or more finds a lower state with magnetic moments, but the structure and the resistance have no spin. At 7 of its 20 boundaries the cell's grains are distorted to their middles, so a longer cell may give another value.", "r²SCAN": 841.0, "PBEsol": 819.0, "LAK": 905.0}, {"member": "CuAl2 (θ phase)", "note": "Its 18 boundaries' mean has a standard error of 6%, which all methods share. If its boundaries resisted three times as much, r²SCAN would give 811. At 3 of its 18 boundaries, in one method or more, a crystal's potential in the slab strays from its bulk's by over 0.15 eV somewhere, so the slab may be too short. At 1 of its 18 boundaries the cell's grains are distorted to their middles, so a longer cell may give another value.", "r²SCAN": 443.0, "PBEsol": 413.0, "LAK": 460.0}, {"member": "Ir (fcc)", "note": "Its 24 boundaries' mean has a standard error of 2%, which all methods share. If its boundaries resisted three times as much, r²SCAN would give 548. The bulk's resistivity in LAK differs from r²SCAN's by +36%, and its volume by +2.3%.", "r²SCAN": 299.0, "PBEsol": 285.0, "LAK": 350.0, "PBEsol+SOC": 312.0}, {"member": "IrAl (CsCl type)", "note": "Its 13 boundaries' mean has a standard error of 3.9%, which all methods share. If its boundaries resisted three times as much, r²SCAN would give 5550. The bulk's resistivity in PBEsol+SOC differs from r²SCAN's by +42%, and its volume by -0.4%. At 13 of its 13 boundaries, in one method or more, a crystal's potential in the slab strays from its bulk's by over 0.15 eV somewhere, so the slab may be too short. At 3 of its 13 boundaries, in one method or more, the sum over k-points may be over 5% off. At 1 of its 13 boundaries the cell's grains are distorted to their middles, so a longer cell may give another value.", "r²SCAN": 2180.0, "PBEsol": 2000.0, "LAK": 2600.0, "PBEsol+SOC": 2250.0}, {"member": "Mo (bcc)", "note": "Its 24 boundaries' mean has a standard error of 1.2%, which all methods share. If its boundaries resisted three times as much, r²SCAN would give 801. At 4 of its 24 boundaries, in one method or more, a crystal's potential in the slab strays from its bulk's by over 0.15 eV somewhere, so the slab may be too short.", "r²SCAN": 421.0, "PBEsol": 404.0, "LAK": 470.0}, {"member": "MoSi2 (C11b)", "note": "Its 14 boundaries' mean has a standard error of 13%, which all methods share. If its boundaries resisted three times as much, r²SCAN would give 20000. At 5 of its 14 boundaries over a quarter of the channels find none across at the same wavevector of the cell, so boundaries with no short repeat may resist quite differently. At 14 of its 14 boundaries, in one method or more, a crystal has few channels. At 1 of its 14 boundaries, in one method or more, the sum over k-points may be over 5% off.", "r²SCAN": 7530.0, "PBEsol": 6250.0, "LAK": 9410.0}, {"member": "Ni (fcc)"}, {"member": "NiAl (CsCl type)", "note": "Its 24 boundaries' mean has a standard error of 3.2%, which all methods share. If its boundaries resisted three times as much, r²SCAN would give 720. At 10 of its 24 boundaries, in one method or more, a crystal's potential in the slab strays from its bulk's by over 0.15 eV somewhere, so the slab may be too short. At 6 of its 24 boundaries the cell's grains are distorted to their middles, so a longer cell may give another value.", "r²SCAN": 415.0, "PBEsol": 409.0, "LAK": 445.0}, {"member": "NiSi (MnP type)", "note": "Its 14 boundaries' mean has a standard error of 4.2%, which all methods share. If its boundaries resisted three times as much, r²SCAN would give 1730. At 12 of its 14 boundaries, in one method or more, a crystal's potential in the slab strays from its bulk's by over 0.15 eV somewhere, so the slab may be too short. At 3 of its 14 boundaries the cell's grains are distorted to their middles, so a longer cell may give another value.", "r²SCAN": 860.0, "PBEsol": 831.0, "LAK": 905.0}, {"member": "NiSi2 (fluorite)", "note": "Its 12 boundaries' mean has a standard error of 3.9%, which all methods share. If its boundaries resisted three times as much, r²SCAN would give 2810. At 5 of its 12 boundaries, in one method or more, a crystal's potential in the slab strays from its bulk's by over 0.15 eV somewhere, so the slab may be too short.", "r²SCAN": 1280.0, "PBEsol": 1110.0, "LAK": 1430.0}, {"member": "Rh (fcc)", "note": "Its 24 boundaries' mean has a standard error of 1.9%, which all methods share. If its boundaries resisted three times as much, r²SCAN would give 419. The bulk's resistivity in LAK differs from r²SCAN's by +31%, and its volume by +5.7%.", "r²SCAN": 249.0, "PBEsol": 240.0, "LAK": 284.0}, {"member": "RhAl (CsCl type)", "note": "Its 13 boundaries' mean has a standard error of 6.2%, which all methods share. If its boundaries resisted three times as much, r²SCAN would give 2920. At 4 of its 13 boundaries, in one method or more, a crystal's potential in the slab strays from its bulk's by over 0.15 eV somewhere, so the slab may be too short. At 1 of its 13 boundaries the cell's grains are distorted to their middles, so a longer cell may give another value.", "r²SCAN": 1230.0, "PBEsol": 1190.0, "LAK": 1320.0}, {"member": "Ru (hcp)", "note": "Its 24 boundaries' mean has a standard error of 2.5%, which all methods share. If its boundaries resisted three times as much, r²SCAN would give 681. The bulk's resistivity in LAK differs from r²SCAN's by +28%, and its volume by +3.9%. At 2 of its 24 boundaries, in one method or more, a crystal's potential in the slab strays from its bulk's by over 0.15 eV somewhere, so the slab may be too short.", "r²SCAN": 388.0, "PBEsol": 376.0, "LAK": 441.0}, {"member": "RuAl (CsCl type)", "note": "Its 23 boundaries' mean has a standard error of 2.8%, which all methods share. If its boundaries resisted three times as much, r²SCAN would give 1170. At 2 of its 23 boundaries, in one method or more, a crystal's potential in the slab strays from its bulk's by over 0.15 eV somewhere, so the slab may be too short. At 2 of its 23 boundaries one functional or more finds a lower state with magnetic moments, but the structure and the resistance have no spin. In r²SCAN, taking a boundary's second atomic form where that is within 0.05 J/m² would lower the boundaries' part by 5%.", "r²SCAN": 562.0, "PBEsol": 538.0, "LAK": 619.0}, {"member": "TiSi2 (C54)", "note": "Its 13 boundaries' mean has a standard error of 3.4%, which all methods share. If its boundaries resisted three times as much, r²SCAN would give 1730.", "r²SCAN": 890.0, "PBEsol": 880.0, "LAK": 864.0}, {"member": "W (bcc)", "note": "Its 14 boundaries' mean has a standard error of 2.2%, which all methods share. If its boundaries resisted three times as much, r²SCAN would give 1180. At 1 of its 14 boundaries, in one method or more, a crystal's potential in the slab strays from its bulk's by over 0.15 eV somewhere, so the slab may be too short.", "r²SCAN": 563.0, "PBEsol": 528.0, "LAK": 676.0, "PBEsol+SOC": 606.0}, {"member": "WSi2 (C11b)", "note": "Its 13 boundaries' mean has a standard error of 18%, which all methods share. If its boundaries resisted three times as much, r²SCAN would give 16200. At 3 of its 13 boundaries over a quarter of the channels find none across at the same wavevector of the cell, so boundaries with no short repeat may resist quite differently. At 13 of its 13 boundaries, in one method or more, a crystal has few channels. In r²SCAN, taking a boundary's second atomic form where that is within 0.05 J/m² would raise the boundaries' part by 13%.", "r²SCAN": 6090.0, "PBEsol": 5420.0, "LAK": 6320.0, "PBEsol+SOC": 5330.0}]}]}